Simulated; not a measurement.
{"formula": "Cu2InAlS4", "space_group": "I-42m", "property": "quasiparticle band gap", "method": {"name": "G₀W₀ from r²SCAN with the DFT code's correction for the incomplete basis, without phonons or spin–orbit coupling, but for the values that name the coupling", "program": "The DFT code, with the basis correction from", "known_error": "In our tests on 40 compounds of Cu, G₀W₀ from r²SCAN with the basis correction and the self-energy's diagonal alone missed 26 measured band gaps by 0.3 eV on average (by 14% in the median) and by 0.8 at worst, and was too wide in 6 and too narrow in 20. It lay from 0.19 eV below to 0.78 eV above the 14 measured optical gaps, which excitons can lower, and differed from them by 7% in the median. Spin–orbit coupling was included in those tests."}, "notes": ["For the gap with spin–orbit coupling, each band edge is moved as the coupling moves it in r²SCAN.", "Excitons absorb light below this gap: by some tens of meV in a covalent semiconductor, by up to several tenths of an eV in an oxide, and by 1 to 4 eV where molecular ions or separate groups, such as NO₂⁻ or VO₄³⁻, hold them."], "structure": {"cell": {"a": 5.416, "c": 10.739}, "sites": [["Cu", "4d", 0, 0.5, 0.25], ["In", "2a", 0, 0, 0], ["Al", "2b", 0, 0, 0.5], ["S", "8i", 0.2325, 0.2325, 0.3689]], "relaxed_in": "r²SCAN", "starting_structure": "a calculated one from the Alexandria database"}, "values": {"band_gap_eV": 1.81, "gap_type": "direct", "valence_top_at": "Γ", "conduction_bottom_at": "Γ", "least_direct_gap_eV": 1.81, "numerical_error_eV": 0.25, "quasiparticle_weight_at_valence_top": 0.71, "quasiparticle_weight_at_conduction_bottom": 0.79, "gap_between_the_same_states_in_r²SCAN_eV": 0.89, "gap_between_the_same_states_with_bare_exchange_eV": 10.2, "band_gap_with_spin_orbit_eV": 1.78, "least_direct_gap_with_spin_orbit_eV": 1.78}, "ground_state": {"method": "r²SCAN", "program": "dft", "energy_above_hull_meV_per_atom": 4, "band_gap_eV": 0.89, "magnetic_order": "none"}, "notes_on_the_results": {"notes": ["On 75 k-points, with the screening and the empty bands cut off at 100 eV, G₀W₀'s gap is an unconverged 1.31 eV between the final edge states. Extrapolating the mesh, from 32 and 75 points, changes that by +0.04 eV. The DFT code's own correction for the incomplete basis, taken from two further runs on that finer mesh, one without it and one with it and with the program's own choice of bands and screening cutoff, changes it by +0.46 eV. The numerical error is about ±0.25 eV, mostly from the basis. The basis's share of that error isn't measured for this crystal, but is taken as 40% of the correction, and at least 0.25 eV.", "The compact d levels of Cu converge very slowly with the basis in GW, so where they form a band edge, the gap rests on the DFT code's correction for that basis, and may be off by a few tenths of an eV.", "As is usual, this G₀W₀ takes only the self-energy's diagonal, and linearises the quasiparticle equation. The weights Z are from the runs without the basis correction.", "The DFT code gives the quasiparticle levels and their correction for the basis, and our own scripts extrapolate them in k-points and interpolate them onto a denser mesh of k-points."]}, "run_times": {"this_property": ["G₀W₀@r²SCAN quasiparticle energies with their ground state, 2 runs (8 atoms, 397 bands, 100 eV screening cutoff): 30 s (32 k-points) and 72 s (75 k-points) on 4 vCPUs (AMD EPYC).", "r²SCAN single point with band energies (8 atoms, 147 k-points, bands at 11 k-points): 19 s on 4 vCPUs (AMD EPYC).", "G₀W₀@r²SCAN quasiparticle energies without the basis correction, with their ground state (8 atoms, 75 k-points, 397 bands, 100 eV screening cutoff): 67 s on 4 vCPUs (Intel Xeon).", "G₀W₀@r²SCAN quasiparticle energies with the basis correction, with their ground state (8 atoms, 75 k-points, 245 bands, 100 eV screening cutoff): 53 s on 4 vCPUs (Intel Xeon).", "r²SCAN+SOC single point with band energies (8 atoms, 5×5×5 k-mesh, with a search for the band edges over many further k-points): 12 s on 16 vCPUs (AMD EPYC).", "Together these used 19 vCPU-minutes."]}}